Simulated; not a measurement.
{"formula": "Sc4HfNi5", "space_group": "P4/mmm", "property": "electric field gradients and quadrupole couplings", "method": {"name": "r²SCAN", "program": "our DFT code", "known_error": "In our tests on 74 crystals, 83 quadrupole couplings of various elements lay typically 10% from the measured ones, and within 25% four times in five, though small ones can be far off."}, "notes": ["The gradients are for atoms at rest. Vzz is the tensor's principal value of largest size. A coupling is the size of eQVzz/h, for the isotope's tabulated quadrupole moment Q (Stone, IAEA, INDC(NDS)-0833, 2021). A site's number counts its element's sites in the structure's order.", "Spin–orbit coupling is left out, which can move the gradients at and beside Hf. In our tests it moved some heavy elements' by next to nothing, and Bi's in Bi₂Se₃ by over half."], "caution": "Some of these results are doubtful; see the notes after them.", "structure": {"cell": {"a": 3.153, "c": 15.787}, "sites": [["Sc", "2g", 0, 0, 0.2026], ["Sc", "2g", 0, 0, 0.4006], ["Hf", "1a", 0, 0, 0], ["Ni", "1d", 0.5, 0.5, 0.5], ["Ni", "2h", 0.5, 0.5, 0.0936], ["Ni", "2h", 0.5, 0.5, 0.3007]], "relaxed_in": "r²SCAN", "starting_structure": "a calculated one from the Alexandria database"}, "values": {"sites": {"Sc1": {"Vzz_1e21_V_per_m2": -0.45, "asymmetry": 0.0, "Vzz_axis": "along c", "isotope": "45Sc", "quadrupole_coupling_size_MHz": 2.41, "highest_NQR_line_MHz": 0.517}, "Sc2": {"Vzz_1e21_V_per_m2": -0.07, "asymmetry": 0.0, "Vzz_axis": "along c", "isotope": "45Sc", "quadrupole_coupling_size_MHz": 0.357, "highest_NQR_line_MHz": 0.077}, "Hf": {"Vzz_1e21_V_per_m2": 5.71, "asymmetry": 0.0, "isotope": "177Hf", "quadrupole_coupling_size_MHz": 466, "highest_NQR_line_MHz": 99.8}, "Ni1": {"Vzz_1e21_V_per_m2": null}, "Ni2": {"Vzz_1e21_V_per_m2": -0.87, "asymmetry": 0.0, "isotope": "61Ni", "quadrupole_coupling_size_MHz": 3.39, "highest_NQR_line_MHz": 1.7}, "Ni3": {"Vzz_1e21_V_per_m2": 0.34, "asymmetry": 0.0, "isotope": "61Ni", "quadrupole_coupling_size_MHz": 1.34, "highest_NQR_line_MHz": 0.668}}}, "ground_state": {"method": "r²SCAN", "program": "our DFT code", "energy_above_hull_meV_per_atom": 16, "magnetic_order": "none"}, "notes_on_the_results": {"notes": ["In 10²¹ V/m², Vzz comes out as −0.09 (asymmetry 0.00) at Ni1. That isn't given as a value, since it changes much with the k-points.", "At Sc2, a coarser mesh of k-points changes the gradient by 15%.", "The gradient at Ni2 and Ni3 is less sure than the known error says. In our repeats of gradients over 0.3 × 10²¹ V/m² that passed our other checks, our DFT code's and VASP's sizes differed by over a quarter at 17 of 48 sites of Ni and 12 of 44 of Ir, against 4% of all others.", "At Hf, Ni2 and Ni3, a coarser mesh of k-points may change the gradient by up to a quarter, or by 0.04 × 10²¹ V/m² where it is small."]}, "run_times": {"this_property": ["Our DFT code, r²SCAN single point with electric field gradients (10 atoms, 2,592 k-points): 14 s on 16 vCPUs (AMD EPYC).", "Our DFT code, r²SCAN single point with electric field gradients (10 atoms, 1,176 k-points): 56 s on 4 vCPUs (Intel Xeon).", "Together these used 7.5 vCPU-minutes."]}}